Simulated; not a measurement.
{"formula": "PbF2", "space_group": "Fm-3m", "property": "the elastic constants, and the bulk, shear and Young's moduli", "method": {"name": "small strains, starting from the crystal as relaxed in rev-vdW-DF2", "program": "VASP 6.6.1", "run_in": "rev-vdW-DF2", "as_run": ["VASP strained the relaxed crystal, in rev-vdW-DF2."], "in_general": "The cell is strained slightly along each independent direction, its atoms are relaxed, and the elastic constants are read from the stresses, in the ground state's own method and magnetic order. The moduli are Hill's means for a dense polycrystal at 0 K. They say how a perfect crystal gives at first, and nothing of when it yields or breaks. Our DFT code, VASP or ABINIT gives the forces and stresses, and our own scripts fit the constants to them. Outside our DFT code they also relax the atoms, and they correct VASP's stress for its cutoff."}, "notes": ["VASP strained the relaxed crystal, in rev-vdW-DF2."], "structure": {"cell": {"a": 5.951}, "sites": [["Pb", "4a", 0, 0, 0], ["F", "8c", 0.25, 0.25, 0.25]], "relaxed_in": "rev-vdW-DF2", "starting_structure": "a measured one from the Crystallography Open Database"}, "values": {"bulk_modulus_in_GPa": 71, "shear_modulus_in_GPa": 23, "Young's_modulus_in_GPa": 62}, "notes_on_the_results": {"notes": ["Elastic constants in GPa (atoms relaxed under strains of about 1%): C₁₁ = 106, C₁₂ = 54.2, C₄₄ = 20.9.", "A polycrystal, by Hill's mean: bulk modulus 71.5 GPa, shear modulus 22.8 GPa, Young's modulus 61.8 GPa, Poisson's ratio 0.36."]}, "run_times": {"this_calculation": ["The learned potential PET-OMat, finite-difference Hessian to precondition DFT's relaxation, 2 runs (3 atoms): 9 s each on 4 vCPUs (AMD EPYC).", "VASP, rev-vdW-DF2 relaxation in a fixed cell for the elastic constants, 2 runs (3 atoms, 7×7×7 k-mesh, 2 steps): 43 to 45 s each on 16 vCPUs.", "Together these used 25 vCPU-minutes."]}}